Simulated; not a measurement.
{"material": "amorphous Si₃₁Ge₂₀Te₄₉", "family": "selector and phase-change alloys", "design": {"base": "Te", "second": "Ge", "second_percent": 20, "third": "Si", "third_percent": 31, "fourth": null, "fourth_percent": 0}, "nominal_atomic_percent": {"Ge": 20.0, "Si": 31.0, "Te": 49.0}, "method": "One cell of this glass, which learned potentials quenched from the melt and DFT then relaxed. One cell's values scatter about the glass's. The melts were cooled under a load, which was chosen to bring six trial glasses near their measured densities. So fast a quench leaves more disorder than a real glass has, and the composition may really crystallise or unmix. VASP then calculated the cells in r²SCAN+rVV10 at one k-point, without spin. A cell counts as relaxed if no force is over 0.15 eV/Å. A learned potential proposes how the ions follow a strain or a field, and directions in which it slides are pinned. That can leave one cell's modulus a fifth too high. The moduli are Voigt's averages, an upper bound. Neighbours are counted within 0.4 Å of the sum of their covalent radii but not across four-membered rings, and their means are over the atoms. The mean bond length averages each kind of bond's median. The formation energy is from the elements' crystals and molecules, whose runs had their own cutoff and k-meshes, with no correction. The electrons' responses are plain r²SCAN's. The spectrum is of independent electrons on a finer mesh, with the empty bands raised by HSE06's shift. Tauc's line is fitted where α is 100,000 to 400,000 per cm. The index is at 1550 nm, from that spectrum alone. The index leaves out the defects' absorption, below the Tauc gap or under 0.25 eV in r²SCAN. A nearly gapless cell's index can be a fifth from the others'.", "check_against_measurements": {"summary": "Against measurements on chalcogenide films and glasses, this method's mean error, and its root-mean-square error in a change, were: density 3% low and 4% (32 cases, and 1 with no value); Young's modulus 14% low and 20% (32 cases); index 7% high and 11% (18 cases); dielectric constant κ 4% high and 24% (8 cases, and 2 with no value); Tauc gap 22% low and 29% (27 cases). Over amorphous materials of all sorts, they were 1% high and 2% for 50 bond lengths, and 1% high and 13% for 53 coordination numbers. Between like materials the Tauc gap did no better than predicting no change. There were too few cases to judge dielectric constant κ. No formation energy or thermal conductivity was compared.", "properties": {"density": {"bar": "met", "least_change_taken_as_resolved": "10%"}, "Young's modulus": {"bar": "missed, with an error in a change of 20%, against a bar of 13% and 44% for predicting no change", "least_change_taken_as_resolved": "22%"}, "refractive index": {"bar": "missed, with an error in a change of 11%, against a bar of 3.5% and 22% for predicting no change", "least_change_taken_as_resolved": "13%"}, "mean bond length": {"bar": "missed, with an error in a change of 2.7% among films, against a bar of 2% and 22% for predicting no change", "least_change_taken_as_resolved": "4%"}, "mean coordination number": {"bar": "missed, with an error in a change of 13% (15% among films), against a bar of 10% and 69% for predicting no change", "least_change_taken_as_resolved": "17%"}}, "failed": {"Tauc gap, between like materials": "an error in a change of 29%, against a bar of 9% and 24% for predicting no change"}}, "atoms_in_the_cell": {"Ge": 20, "Si": 31, "Te": 49}, "density_g_per_cm3": 4.542, "youngs_modulus_gpa": 29.003, "mean_coordination": 2.98, "mean_bond_length_angstrom": 2.542, "formation_energy_ev_per_atom": 0.067, "bulk_modulus_gpa": 19.696, "shear_modulus_gpa": 11.559, "failures": [], "structure_from_the_learned_potential": {"cubic_cell_side_angstrom": 14.659, "positions_angstrom": {"Ge": [[5.015, 12.896, 6.236], [2.009, 4.352, 2.18], [6.559, 5.797, 11.679], [7.778, 0.092, 8.7], [7.289, 14.507, 4.283], [8.982, 5.716, 4.673], [10.632, 13.504, 12.974], [2.794, 5.181, 5.206], [9.561, 0.675, 1.128], [8.255, 5.335, 8.518], [1.093, 9.33, 5.457], [7.797, 2.317, 4.205], [4.135, 4.731, 0.773], [2.985, 3.629, 11.454], [1.031, 11.342, 9.452], [8.356, 13.523, 2.243], [0.019, 3.172, 13.581], [4.429, 3.31, 9.181], [4.198, 11.754, 14.25], [9.319, 8.305, 0.414]], "Si": [[11.748, 11.407, 9.969], [1.343, 1.264, 14.383], [11.603, 2.378, 4.954], [14.327, 11.877, 12.928], [9.51, 3.472, 5.419], [13.804, 12.324, 10.65], [10.473, 11.488, 14.322], [12.595, 9.471, 7.216], [11.76, 0.662, 2.194], [8.658, 3.152, 7.571], [12.325, 7.264, 4.841], [5.394, 1.556, 13.175], [11.43, 7.378, 7.022], [12.601, 10.561, 13.891], [12.697, 0.132, 12.728], [1.408, 9.85, 0.582], [8.969, 0.439, 13.491], [14.176, 4.578, 6.848], [3.088, 1.574, 12.791], [9.075, 6.89, 6.797], [14.498, 14.023, 14.03], [5.873, 6.324, 1.485], [2.478, 12.174, 7.721], [5.948, 7.942, 4.883], [3.839, 12.47, 11.954], [6.749, 14.295, 13.201], [2.642, 10.602, 11.134], [1.197, 10.04, 12.893], [12.395, 8.633, 12.541], [4.825, 8.443, 1.518], [6.708, 5.998, 3.725]], "Te": [[12.953, 9.727, 4.676], [13.658, 9.456, 1.244], [14.406, 5.787, 4.607], [9.319, 2.634, 12.335], [10.141, 1.396, 8.489], [13.386, 0.147, 10.296], [0.123, 7.925, 12.062], [10.741, 6.652, 3.014], [12.099, 2.413, 13.664], [0.198, 5.227, 0.443], [3.679, 7.593, 5.968], [4.546, 10.658, 7.881], [1.718, 1.684, 2.141], [6.435, 1.975, 7.301], [13.45, 13.527, 1.632], [11.594, 11.736, 7.487], [7.685, 6.182, 14.399], [0.397, 3.793, 11.093], [7.585, 8.91, 6.603], [11.203, 8.986, 10.304], [6.217, 12.777, 11.222], [8.751, 3.003, 1.842], [9.829, 12.861, 10.621], [7.773, 13.087, 6.443], [2.245, 14.318, 11.336], [5.007, 9.325, 13.837], [13.566, 2.157, 6.553], [6.061, 13.28, 0.773], [11.022, 14.593, 4.54], [6.002, 9.866, 3.223], [5.638, 5.727, 8.76], [3.555, 14.444, 7.89], [6.486, 2.95, 11.297], [5.507, 3.876, 4.432], [4.745, 14.242, 3.985], [2.364, 7.998, 2.028], [12.499, 3.023, 2.67], [5.476, 2.483, 0.824], [9.285, 5.877, 10.79], [0.301, 9.048, 8.212], [3.697, 5.66, 13.009], [11.234, 6.812, 13.76], [10.02, 11.543, 2.208], [8.702, 10.164, 13.202], [1.856, 4.745, 7.795], [1.476, 12.007, 5.432], [12.437, 5.569, 8.447], [2.371, 12.037, 1.409], [3.92, 8.763, 10.104]]}}, "structure_relaxed_by_dft": {"cubic_cell_side_angstrom": 14.636, "positions_angstrom": {"Ge": [[5.178, 13.245, 6.64], [1.992, 4.216, 2.29], [6.525, 6.284, 11.784], [8.107, 0.265, 8.781], [7.559, 14.398, 4.395], [8.808, 5.652, 4.779], [10.559, 13.483, 12.828], [2.695, 5.92, 4.995], [9.456, 0.581, 1.026], [8.269, 5.389, 8.599], [1.302, 9.028, 5.477], [7.635, 2.272, 4.285], [4.174, 4.667, 0.974], [2.91, 3.633, 11.359], [1.059, 11.188, 9.416], [8.419, 13.382, 2.284], [14.613, 3.084, 13.53], [4.792, 3.065, 9.474], [4.192, 11.63, 14.253], [9.365, 8.325, 0.327]], "Si": [[11.771, 11.283, 9.892], [1.32, 1.186, 14.29], [11.568, 2.35, 4.905], [14.309, 11.802, 12.872], [9.472, 3.403, 5.365], [13.814, 12.174, 10.594], [10.443, 11.466, 14.168], [12.668, 9.385, 7.083], [11.643, 0.57, 2.032], [8.801, 3.255, 7.58], [12.091, 7.262, 4.663], [5.321, 1.57, 13.415], [11.4, 7.337, 6.913], [12.552, 10.515, 13.755], [12.649, 0.074, 12.584], [1.34, 9.802, 0.603], [8.861, 0.433, 13.367], [14.147, 4.617, 6.542], [3.058, 1.586, 12.762], [9.046, 6.916, 6.846], [14.457, 13.948, 13.888], [5.867, 6.301, 1.681], [2.459, 12.156, 7.687], [6.012, 8.18, 4.954], [3.826, 12.362, 11.954], [6.662, 14.279, 13.22], [2.656, 10.461, 11.13], [1.19, 9.975, 12.893], [12.357, 8.579, 12.427], [4.771, 8.39, 1.603], [6.505, 6.057, 3.974]], "Te": [[12.969, 9.654, 4.581], [13.548, 9.434, 1.186], [13.954, 5.632, 4.22], [9.171, 2.64, 12.136], [10.435, 1.557, 8.421], [13.398, 0.006, 10.157], [0.115, 7.889, 11.972], [10.219, 6.96, 3.028], [12.025, 2.349, 13.483], [0.323, 5.122, 0.373], [3.906, 7.984, 6.341], [4.76, 11.034, 8.036], [1.797, 1.54, 2.075], [6.563, 2.067, 7.32], [13.407, 13.508, 1.523], [11.755, 11.687, 7.423], [7.706, 6.163, 14.562], [0.31, 3.767, 11.054], [7.814, 9.082, 6.532], [11.121, 8.879, 10.224], [6.154, 12.853, 11.165], [8.86, 2.974, 1.941], [9.783, 12.703, 10.487], [7.98, 13.1, 6.704], [2.288, 14.228, 11.356], [4.949, 9.177, 13.862], [13.759, 2.16, 6.163], [6.089, 13.145, 0.798], [11.173, 14.51, 4.455], [5.969, 9.969, 3.161], [5.637, 5.599, 8.912], [3.091, 14.606, 7.681], [6.392, 3.294, 11.78], [4.9, 4.292, 4.78], [4.964, 14.017, 4.187], [2.29, 7.952, 2.075], [12.083, 3.066, 2.466], [5.657, 2.387, 1.151], [9.242, 5.893, 10.926], [0.363, 8.885, 8.188], [3.727, 5.543, 13.101], [11.279, 6.753, 13.719], [10.072, 11.419, 2.086], [8.623, 10.144, 13.097], [1.842, 4.91, 7.411], [1.562, 11.704, 5.399], [12.298, 5.352, 8.166], [2.338, 12.002, 1.401], [3.952, 8.622, 10.149]]}}, "run_times": ["melt and quench on a learned NEP in LAMMPS, and an anneal on PET-MAD-S 1.6, 6 runs (100 atoms): 1,125 to 1,175 s each on 4 vCPUs (AMD EPYC).", "r²SCAN+rVV10 relaxation in VASP, 6 runs (100 atoms): 342 to 1,248 s each on 16 vCPUs (AMD EPYC, Intel Xeon).", "r²SCAN response to a field in VASP, 3 runs (100 atoms): 1,608 to 2,621 s each on 16 vCPUs (AMD EPYC, Intel Xeon).", "r²SCAN+rVV10 force constants in VASP, 3 runs (100 atoms): 417 to 682 s each on 16 vCPUs (AMD EPYC).", "r²SCAN+rVV10 elastic constants in VASP, 6 runs (100 atoms): 580 to 2,929 s each on 16 vCPUs (AMD EPYC, Intel Xeon).", "HSE06 levels in VASP, 4 runs (100 atoms): 132 to 759 s each on 16 vCPUs (AMD EPYC).", "r²SCAN optical spectrum in VASP, 4 runs (100 atoms): 408 to 900 s each on 16 vCPUs (AMD EPYC, Intel Xeon).", "r²SCAN response to a field in VASP, with no result: 6,924 s on 16 vCPUs (AMD EPYC)."]}